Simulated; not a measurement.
{"material": "amorphous SiO₂/largely crystalline HfO₂ with an oxide layer of 75% Ti and 25% Mg", "family": "dipole layers between amorphous silica and largely crystalline hafnia", "design": {"dopant": "Mg", "codopant": "Ti", "share": 75}, "added_cations_1e14_per_cm2": {"Mg": 1.81, "Ti": 5.44}, "method": "Learned potentials made this structure. NEP89 quenched the two films, and PET-MAD relaxed them, and then, with every mass set to 25 u, melted the middle of the stack at 5000 K, held it at 3200 K for 4.5 ps, cooled it to 1400 K in 9 ps and then to 100 K, and relaxed it. r²SCAN at 500 eV (PAW, Γ point, dipole correction) then relaxed it for up to 12 steps, towards 0.12 eV/Å. Atoms tagged 0 stayed where the potentials put them, and those tagged 2 moved as one body. The undoped stacks' and crystalline oxides' values were calculated beforehand in the DFT code, with the same PAW files. A threshold shift is the vacuum step of a blank, which is the same stack with a layer of HfO₂, less this stack's.", "check_against_measurements": "This method missed its check: for six elements, differences between mean shifts were 0.32 V off, where 0.25 was allowed and predicting no change gives 0.44. That supports a large change's direction, and not its size. The other quantities are unchecked. Measured with Ti alone, in other stacks: about +0.25 V for 1 nm of its oxide (Maeng et al., Applied Physics Letters 96, 082905, 2010).", "limits": "There is no silicon channel, gate metal or fixed charge, and the layer was put at the interface by hand. The potentials have no explicit long-range electrostatics. PET-MAD's energies favour large dipoles more than r²SCAN's do, so it probably exaggerates differences between layers. The slab's free faces can set its gap. The melt's height is fixed by an assumed volume for each oxide, which the added thickness mostly repeats.", "note": "This is one small glass. Its step scatters from glass to glass by 0.6 to 1.2 V, depending on the layer, so only the mean of many is a prediction. A state's shares are as the DFT code divides it among the atoms, and another division would give other shares.", "zero_of_the_shifts": "The blank only adds HfO₂ to HfO₂, which should shift nothing, yet its vacuum step lies 0.26 ± 0.05 V from that of the stack with no layer, for an unknown cause. So the zero of these shifts is unsure by about that much, and those from the blank were mostly more negative than the measured ones. This layer's mean shift is negative from the blank and positive from the stack with no layer, so the calculation doesn't show which way it moves a threshold.", "threshold_shift_of_all_cells_V": {"mean": -0.209, "standard_error": 0.064, "cells": 125, "mean_from_the_stack_with_no_layer": 0.057}, "r2SCAN": {"vacuum_step_hafnia_less_silica_eV": -1.43, "slab_gap_eV": 3.266, "highest_filled_state_shares": {"O": 0.94, "Si": 0.0, "Hf": 0.05, "Ti": 0.01, "Mg": 0.0}, "lowest_empty_state_shares": {"O": 0.18, "Si": 0.02, "Hf": 0.01, "Ti": 0.8, "Mg": 0.0}, "threshold_shift_V": 0.14, "largest_force_left_eV_per_angstrom": 0.105, "dopants": {"Mg": {"effective_coordination_number": 3.94, "oxygen_bond_angstrom": 1.978, "share_of_its_oxygens_on_Si": 0.0, "share_of_its_oxygens_on_Hf": 0.75}, "Ti": {"effective_coordination_number": 4.18, "oxygen_bond_angstrom": 1.848, "share_of_its_oxygens_on_Si": 0.35, "share_of_its_oxygens_on_Hf": 0.61}}, "Si_O_Si_bridges": 43, "oxygens_on_one_Si": 10, "O_O_bonds": 0}, "structure_from_the_learned_potentials": {"cell_angstrom": [10.5, 10.5, 29.0], "elements": "O O O Si O Si Si Si Si O O O Si O O Si O O Si O Si O O Si O Si O Si O Si O O O O O Si O O Si O Si O O O O O O Si O O O O O O O Si O Si Si Si Si O Si O O O O O Si O O O O Hf O Hf Hf O O O O O O O O O Hf Hf O O O Hf O Hf O O O O Hf O Hf O O O Hf O Hf Hf O O O O Hf Hf Hf O Hf Hf O Hf O O O Hf Hf Hf O O O Hf O Hf O O O O O O O O Hf O O O O O O Ti O O Ti Mg O Ti O Mg O O O O Ti Ti O O O Ti", "tags": "1010011110010111110000110000100011111101010100100001000111101011010101002212212212222111212111222221221121112122122111121111221212211121211112221111111111111111111111", "positions_angstrom": [[2.57, 5.205, 10.566], [8.64, 5.703, 7.694], [2.224, 9.814, 9.316], [5.654, 4.928, 6.884], [6.681, 10.021, 8.993], [6.046, 0.978, 9.296], [2.114, 5.49, 14.518], [2.638, 6.443, 11.634], [1.529, 4.787, 9.377], [6.353, 4.644, 8.33], [8.553, 8.902, 7.575], [5.736, 4.856, 14.275], [1.719, 0.686, 8.674], [8.944, 8.16, 12.422], [7.651, 6.03, 11.905], [9.157, 9.547, 13.231], [4.674, 0.988, 10.209], [8.5, 9.525, 14.7], [2.967, 1.622, 6.105], [2.766, 3.223, 5.794], [8.082, 9.222, 9.073], [2.188, 3.916, 8.163], [8.028, 7.827, 9.907], [0.543, 2.632, 10.795], [8.873, 7.211, 5.546], [7.969, 4.474, 8.54], [9.904, 9.843, 5.534], [2.728, 4.519, 6.748], [7.821, 3.564, 12.806], [0.227, 0.651, 6.075], [0.451, 7.987, 6.916], [4.494, 1.259, 5.612], [9.621, 2.02, 11.12], [9.056, 10.248, 9.88], [8.162, 4.335, 10.113], [2.849, 8.364, 9.496], [1.441, 1.61, 9.939], [6.384, 8.287, 11.831], [8.563, 2.838, 6.152], [5.494, 1.449, 12.748], [8.208, 5.837, 6.123], [7.19, 1.596, 10.296], [2.876, 1.287, 7.7], [4.285, 9.663, 12.121], [8.455, 3.114, 7.766], [5.592, 3.574, 6.018], [1.882, 6.138, 13.036], [9.53, 8.482, 6.362], [0.432, 0.506, 7.691], [6.58, 5.996, 6.075], [1.726, 0.815, 5.413], [2.044, 7.694, 10.762], [4.114, 5.325, 7.009], [0.811, 6.047, 8.702], [7.326, 1.817, 5.737], [7.784, 7.562, 11.492], [2.819, 10.03, 17.625], [4.364, 0.75, 11.783], [4.827, 8.28, 11.483], [1.43, 6.865, 7.45], [8.533, 0.893, 10.922], [1.761, 5.754, 6.299], [7.382, 4.495, 11.508], [0.286, 3.949, 9.92], [8.563, 4.352, 5.467], [4.141, 6.925, 12.061], [5.712, 1.647, 7.851], [4.429, 8.356, 9.901], [5.797, 2.002, 6.28], [7.562, 5.298, 19.816], [2.737, 7.598, 8.08], [9.898, 2.016, 5.771], [8.213, 3.016, 21.773], [9.687, 10.014, 23.158], [3.265, 7.4, 17.718], [9.688, 3.015, 23.158], [1.849, 8.264, 22.055], [8.24, 10.021, 17.842], [0.482, 4.763, 23.526], [2.962, 6.514, 21.77], [5.803, 2.786, 18.498], [5.683, 6.516, 21.576], [8.541, 1.266, 23.586], [3.29, 4.765, 23.584], [8.211, 6.518, 21.774], [4.714, 8.287, 19.854], [4.38, 4.279, 15.84], [4.247, 8.766, 16.496], [0.482, 8.265, 23.529], [3.977, 1.294, 19.906], [5.682, 10.015, 21.577], [5.051, 10.225, 19.573], [4.89, 5.023, 19.214], [9.28, 6.398, 19.872], [0.436, 3.014, 21.57], [5.731, 1.264, 23.533], [2.965, 3.015, 21.77], [8.542, 8.267, 23.587], [4.436, 3.014, 23.16], [3.346, 3.147, 17.333], [7.1, 1.266, 22.062], [3.289, 1.266, 23.583], [5.392, 10.305, 15.156], [0.171, 2.125, 14.246], [7.101, 4.766, 22.06], [0.348, 9.976, 18.853], [3.682, 6.644, 19.614], [1.969, 1.427, 17.255], [0.433, 10.014, 21.571], [6.034, 7.975, 15.994], [0.434, 6.515, 21.571], [8.543, 4.767, 23.586], [7.165, 9.778, 16.137], [7.098, 8.266, 22.063], [1.852, 4.763, 22.055], [1.773, 2.171, 19.237], [1.417, 8.533, 18.146], [3.724, 3.226, 19.393], [2.645, 3.93, 14.4], [4.433, 10.014, 23.161], [1.941, 7.906, 19.94], [8.23, 3.506, 18.056], [2.524, 4.807, 20.004], [7.478, 1.672, 18.159], [1.85, 1.265, 22.054], [9.687, 6.515, 23.158], [8.262, 8.206, 20.038], [5.731, 4.764, 23.53], [0.214, 2.469, 17.218], [4.434, 6.513, 23.16], [5.686, 3.014, 21.576], [9.067, 9.991, 19.636], [10.312, 4.832, 19.458], [6.873, 0.642, 19.863], [3.289, 8.265, 23.582], [2.72, 1.402, 15.265], [0.482, 1.266, 23.526], [9.103, 1.54, 19.578], [0.604, 0.204, 16.157], [7.699, 1.324, 16.176], [10.415, 2.955, 19.145], [2.961, 10.015, 21.771], [8.21, 10.016, 21.774], [5.73, 8.265, 23.536], [0.272, 9.691, 13.424], [3.383, 6.011, 15.39], [10.221, 7.126, 18.149], [6.063, 3.343, 13.272], [5.792, 4.095, 11.591], [5.544, 10.03, 17.627], [1.747, 2.404, 13.69], [6.714, 6.254, 15.352], [0.785, 8.095, 16.019], [4.335, 0.998, 14.414], [0.73, 5.454, 15.35], [9.639, 1.584, 15.765], [5.091, 2.575, 14.938], [1.362, 3.106, 12.068], [5.984, 5.102, 16.814], [3.098, 1.224, 12.724], [6.6, 4.469, 18.43], [10.179, 6.616, 16.301], [8.377, 0.199, 12.376], [3.036, 9.19, 14.924], [8.583, 6.569, 15.721], [1.256, 9.55, 14.964]]}, "structure_after_r2SCAN": {"cell_angstrom": [10.5, 10.5, 29.0], "elements": "O O O Si O Si Si Si Si O O O Si O O Si O O Si O Si O O Si O Si O Si O Si O O O O O Si O O Si O Si O O O O O O Si O O O O O O O Si O Si Si Si Si O Si O O O O O Si O O O O Hf O Hf Hf O O O O O O O O O Hf Hf O O O Hf O Hf O O O O Hf O Hf O O O Hf O Hf Hf O O O O Hf Hf Hf O Hf Hf O Hf O O O Hf Hf Hf O O O Hf O Hf O O O O O O O O Hf O O O O O O Ti O O Ti Mg O Ti O Mg O O O O Ti Ti O O O Ti", "tags": "1010011110010111110000110000100011111101010100100001000111101011010101002212212212222111212111222221221121112122122111121111221212211121211112221111111111111111111111", "positions_angstrom": [[2.571, 5.204, 10.56], [8.64, 5.703, 7.694], [2.229, 9.815, 9.311], [5.654, 4.928, 6.884], [6.681, 10.021, 8.993], [6.044, 0.979, 9.294], [2.079, 5.496, 14.508], [2.645, 6.442, 11.624], [1.527, 4.784, 9.376], [6.353, 4.644, 8.33], [8.553, 8.902, 7.575], [5.667, 4.872, 14.283], [1.719, 0.686, 8.674], [8.958, 8.178, 12.365], [7.673, 6.031, 11.893], [9.075, 9.546, 13.223], [4.676, 0.987, 10.213], [8.348, 9.438, 14.655], [2.967, 1.622, 6.105], [2.766, 3.223, 5.794], [8.082, 9.222, 9.073], [2.188, 3.916, 8.163], [8.016, 7.815, 9.88], [0.543, 2.628, 10.8], [8.873, 7.211, 5.546], [7.969, 4.474, 8.54], [9.904, 9.843, 5.534], [2.728, 4.519, 6.748], [7.794, 3.584, 12.826], [0.227, 0.651, 6.075], [0.451, 7.987, 6.916], [4.494, 1.259, 5.612], [9.626, 2.008, 11.139], [9.052, 10.243, 9.889], [8.161, 4.316, 10.114], [2.854, 8.366, 9.492], [1.435, 1.606, 9.938], [6.392, 8.279, 11.816], [8.563, 2.838, 6.152], [5.462, 1.48, 12.756], [8.208, 5.837, 6.123], [7.194, 1.609, 10.28], [2.876, 1.287, 7.7], [4.3, 9.66, 12.116], [8.455, 3.114, 7.766], [5.592, 3.574, 6.018], [1.885, 6.14, 13.022], [9.53, 8.482, 6.362], [0.432, 0.506, 7.691], [6.58, 5.996, 6.075], [1.726, 0.815, 5.413], [2.055, 7.697, 10.758], [4.114, 5.325, 7.009], [0.811, 6.047, 8.702], [7.326, 1.817, 5.737], [7.79, 7.557, 11.466], [2.69, 10.008, 17.651], [4.348, 0.748, 11.786], [4.833, 8.277, 11.472], [1.43, 6.865, 7.45], [8.523, 0.895, 10.92], [1.761, 5.754, 6.299], [7.388, 4.499, 11.511], [0.286, 3.946, 9.925], [8.563, 4.352, 5.467], [4.15, 6.92, 12.045], [5.712, 1.647, 7.851], [4.433, 8.359, 9.892], [5.797, 2.002, 6.28], [7.46, 5.249, 19.837], [2.737, 7.598, 8.08], [9.898, 2.016, 5.771], [8.11, 2.965, 21.792], [9.584, 9.964, 23.176], [3.14, 7.369, 17.742], [9.586, 2.964, 23.176], [1.747, 8.214, 22.073], [8.098, 9.951, 17.852], [0.38, 4.712, 23.544], [2.86, 6.464, 21.789], [5.706, 2.755, 18.542], [5.581, 6.466, 21.595], [8.439, 1.215, 23.605], [3.188, 4.714, 23.603], [8.108, 6.467, 21.792], [4.673, 8.238, 19.8], [4.305, 4.267, 15.865], [4.13, 8.77, 16.544], [0.379, 8.215, 23.547], [3.904, 1.256, 19.96], [5.58, 9.964, 21.595], [4.97, 10.194, 19.586], [4.787, 4.993, 19.22], [9.188, 6.35, 19.903], [0.333, 2.963, 21.588], [5.628, 1.214, 23.552], [2.862, 2.964, 21.788], [8.439, 8.216, 23.605], [4.334, 2.963, 23.179], [3.282, 3.109, 17.349], [6.997, 1.216, 22.08], [3.186, 1.215, 23.602], [5.264, 10.273, 15.145], [0.111, 2.188, 14.256], [6.999, 4.715, 22.078], [0.198, 9.88, 18.862], [3.593, 6.611, 19.631], [1.906, 1.432, 17.248], [0.331, 9.963, 21.589], [5.929, 7.97, 16.065], [0.331, 6.465, 21.59], [8.44, 4.717, 23.604], [7.06, 9.753, 16.13], [6.995, 8.216, 22.082], [1.749, 4.713, 22.073], [1.698, 2.112, 19.243], [1.31, 8.475, 18.183], [3.637, 3.181, 19.432], [2.601, 3.929, 14.408], [4.331, 9.964, 23.179], [1.859, 7.878, 19.979], [8.118, 3.465, 18.039], [2.426, 4.763, 20.023], [7.362, 1.637, 18.157], [1.748, 1.215, 22.072], [9.584, 6.465, 23.176], [8.148, 8.149, 20.06], [5.628, 4.714, 23.549], [0.174, 2.518, 17.224], [4.332, 6.463, 23.179], [5.583, 2.964, 21.594], [8.918, 9.943, 19.642], [10.176, 4.744, 19.588], [6.793, 0.594, 19.884], [3.186, 8.214, 23.601], [2.675, 1.389, 15.248], [0.379, 1.215, 23.544], [9.014, 1.493, 19.543], [0.516, 0.256, 16.156], [7.64, 1.288, 16.179], [10.338, 2.899, 19.164], [2.859, 9.965, 21.789], [8.108, 9.965, 21.792], [5.627, 8.214, 23.554], [0.175, 9.749, 13.46], [3.333, 6.003, 15.408], [10.174, 7.004, 18.188], [6.028, 3.384, 13.278], [5.792, 4.127, 11.596], [5.432, 10.104, 17.62], [1.697, 2.393, 13.705], [6.604, 6.265, 15.402], [0.574, 8.124, 16.081], [4.314, 1.05, 14.411], [0.676, 5.488, 15.307], [9.579, 1.663, 15.787], [5.09, 2.59, 14.974], [1.368, 3.096, 12.07], [5.893, 5.079, 16.833], [3.072, 1.211, 12.715], [6.5, 4.439, 18.455], [10.089, 6.567, 16.326], [8.312, 0.209, 12.37], [2.887, 9.086, 14.996], [8.484, 6.519, 15.772], [1.133, 9.536, 15.01]]}, "run_times": ["melt and quench of 2 cells with the learned potential PET-MAD, 64 runs (166 atoms): 2,293 to 5,733 s each on 4 vCPUs (AMD EPYC, Intel Xeon).", "r²SCAN relaxation, 127 runs (166 atoms): 90 to 1,188 s each on 16 vCPUs (AMD EPYC, Intel Xeon).", "HSE06 single point, 4 runs (166 atoms): 429 to 590 s each on 16 vCPUs (AMD EPYC)."]}